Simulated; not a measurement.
{"formula": "SrAgP", "space_group": "P6_3/mmc", "property": "Seebeck coefficient against doping and temperature", "of": {"carriers": "electrons"}, "method": {"name": "Boltzmann equation at a constant relaxation time, on r²SCAN's bands with spin–orbit coupling", "program": "The DFT code and BoltzTraP2 26.3.1", "known_error": "In our tests on 18 doped crystals with gaps under 1 eV in r²SCAN, it missed 76 measured coefficients by 24 μV/K in the median, and nine in ten by under 100. Our checks add no k-points between the lines that a note describes, so a value can occasionally be off by several times what they show, above all where many bands cross near an edge, as in a supercell."}, "notes": ["The undoped values hang on the gap, and the coefficient above all on the assumption that electrons and holes have the same relaxation time. At 300 K they hold only for a perfect crystal, since a real one's defects can outnumber so few carriers.", "Each mass is that of one parabolic band with as many electrons and the same conductivity or Seebeck coefficient. Those are of the electrons alone, and count the undoped crystal's own among them.", "The values without an axis are for grains of all orientations side by side.", "While one sign of carrier conducts, the coefficient depends on how the relaxation time changes with energy, and not on its length. The second set of values has scattering in proportion to the density of states, which in doped crystals missed measurements by more, nearly always falling short, and sometimes had the wrong sign.", "Doping only moves the Fermi level in the static crystal's bands, which is crude at 10²¹ per cm³. Phonon drag and polarons are left out, and whether the crystal can be so doped or so heated isn't calculated."], "caution": "Some of these results are doubtful; see the notes after them.", "values": {"net_doping_per_cm3": [1e+18, 1e+19, 1e+20, 1e+21], "seebeck_coefficient_microvolt_per_K": {"300 K": [-614, -420, -245, -102], "600 K": [-569, -538, -345, -165], "900 K": [118, -344, -392, -205]}, "seebeck_coefficient_with_scattering_by_density_of_states_microvolt_per_K": {"300 K": [-366, -173, -5, -43], "600 K": [-71, -326, -147, -62], "900 K": [332, 197, -212, -104]}, "seebeck_coefficient_by_axis_microvolt_per_K": {"a": {"300 K": [-612, -419, -244, -103], "600 K": [-564, -537, -344, -163], "900 K": [129, -332, -388, -201]}, "c": {"300 K": [-625, -432, -252, -91], "600 K": [-618, -549, -355, -180], "900 K": [null, -445, -425, -243]}}, "conductivity_over_relaxation_time_1e18_per_ohm_m_s": {"300 K": [0.048, 0.47, 4.3, 36], "600 K": [0.044, 0.37, 3.7, 34], "900 K": [0.42, 0.46, 3.3, 32]}, "conductivity_over_relaxation_time_by_axis_1e18_per_ohm_m_s": {"a": {"300 K": [0.065, 0.64, 5.8, 49], "600 K": [0.059, 0.5, 5.0, 46], "900 K": [0.57, 0.63, 4.5, 42]}, "c": {"300 K": [0.013, 0.13, 1.2, 11], "600 K": [0.012, 0.11, 1.1, 10], "900 K": [0.1, 0.14, 1.1, 11]}}, "undoped_seebeck_coefficient_microvolt_per_K": {"300 K": 446, "600 K": 259, "900 K": 174}, "undoped_seebeck_coefficient_with_scattering_by_density_of_states_microvolt_per_K": {"300 K": 601, "600 K": 462, "900 K": 330}, "undoped_seebeck_coefficient_by_axis_microvolt_per_K": {"a": {"300 K": 456, "600 K": 267, "900 K": 184}, "c": {"300 K": 341, "600 K": 164, "900 K": null}}, "undoped_conductivity_over_relaxation_time_1e18_per_ohm_m_s": {"300 K": 2.5e-05, "600 K": 0.032, "900 K": 0.45}, "undoped_conductivity_over_relaxation_time_by_axis_1e18_per_ohm_m_s": {"a": {"300 K": 3.5e-05, "600 K": 0.045, "900 K": 0.62}, "c": {"300 K": 6.1e-06, "600 K": 0.0076, "900 K": 0.11}}, "undoped_carriers_of_each_sign_per_cm3": {"300 K": 140000000000000.0, "600 K": 2e+17, "900 K": 3.1e+18}, "fermi_level_above_the_conduction_band_bottom_eV": {"300 K": [-0.08, -0.02, 0.04, 0.14], "600 K": [-0.27, -0.15, -0.03, 0.12], "900 K": [-0.38, -0.3, -0.12, 0.08]}, "conductivity_mass_in_electron_masses": {"300 K": [0.59, 0.6, 0.66, 0.78], "600 K": [0.76, 0.76, 0.77, 0.83], "900 K": [0.84, 0.84, 0.85, 0.89]}, "seebeck_mass_in_electron_masses": {"300 K": [2.5, 2.6, 3.0, 3.7], "600 K": [3.3, 3.3, 3.4, 3.5], "900 K": [3.4, 3.4, 3.4, 3.4]}, "highest_power_factor_over_relaxation_time_1e10_W_per_m_K2_s": {"300 K": 38, "600 K": 92, "900 K": 130}, "doping_at_that_power_factor_per_cm3": {"300 K": 7e+20, "600 K": 1e+21, "900 K": 1e+21}, "seebeck_coefficient_at_that_power_factor_microvolt_per_K": {"300 K": -120, "600 K": -165, "900 K": -205}, "gap_of_these_bands_eV": 0.58}, "structure": {"cell": {"a": 4.407, "c": 8.321}, "sites": [["Sr", "2a", 0, 0, 0], ["Ag", "2c", "1/3", "2/3", 0.25], ["P", "2d", "1/3", "2/3", 0.75]], "relaxed_in": "r²SCAN", "starting_structure": "a measured one from the Crystallography Open Database"}, "ground_state": {"method": "r²SCAN", "program": "dft", "energy_above_hull_meV_per_atom": 0, "magnetic_order": "none"}, "notes_on_the_results": {"notes": ["The undoped crystal's own electrons and holes change the coefficient by 10 μV/K or more up to 10¹⁸ per cm³ at 600 K and up to 10¹⁹ at 900 K, and the second set's often at heavier doping and lower temperature too. Those values, of which some even have their sign reversed, hang on the gap, and on giving electrons and holes the same relaxation time. r²SCAN usually makes a gap too narrow. HSE06 gives these bands a gap of 0.89 eV.", "The bands have a gap of 0.58 eV, against a gap of 0.59 eV without spin–orbit coupling.", "Within 0.3 eV of their bottom, the conduction bands have minima at Γ (one valley), at M (3 valleys, 0.04 eV higher) and at a point near k = (0.5, 0, 0.15) (6 valleys, 0.11 eV higher). Here k is in the reciprocal axes of the conventional cell. Valleys with a barrier of under 15 meV between them count as one. Where two bands cross, the interpolation can make the crossing look like a valley.", "The sums count the calculated bands' states within 1.2 eV of the band edges, with BoltzTraP2's limit on the Fermi function's argument (fd._FD_XMAX) set to 60. For the second set, our script finds the mean squared velocity at each energy in bins of 0.005 meV, on up to eight randomly shifted k-meshes.", "BoltzTraP2 interpolated the bands from 408 k-points that symmetry leaves distinct, and misses further points near the edges by about 1 meV. The crystal's lattice planes lie up to 8.3 Å apart, so each k-point near a band edge was put on a line of 20 across the zone, at right angles to those planes. As a check, the sums were repeated with lines of half as many, and with a Fourier series that is smoother from one line to the next, each time with other random shifts. That changes the given tables of Seebeck coefficients and conductivities by 5% or less, with a coefficient's size taken as at least 86 μV/K and at most 500. Any that it changes by over 5%, or doesn't give, is null, as is an axis's coefficient wherever its conductivity is. So is any mass or power factor that rests on one, or itself changes by over 10%, or whose best doping isn't settled.", "The highest power factor is sought among the dopings of 10¹⁷ to 10²¹ per cm³ that give the coefficient the carriers' own sign, and leave the Fermi level within 0.5 eV of the gap. At 600 and 900 K it is still rising at one of those limits.", "The remaining notes are on the crystal's structure and ground state.", "At its size, the gap in r²SCAN is typically 20 to 40% too narrow, by our tests, and can be under half the real one."]}, "run_times": {"this_property": ["r²SCAN+SOC single point with band energies, 3 runs (6 atoms, 196 k-points): from 6 s (bands at 36 k-points) to 14 s (bands at 94 k-points) on 16 vCPUs (AMD EPYC), summing to 32 s.", "r²SCAN+SOC single point with band energies, 2 runs (6 atoms, 196 k-points): 12 s (bands at 12 k-points) and 2.5 min (bands at 244 k-points) on 4 vCPUs.", "BoltzTraP2, band interpolation and Boltzmann transport, 3 runs (6 atoms, 7 bands): from 16 s to 39 s (both of those: 408 irreducible k-points) on 4 vCPUs (AMD EPYC), summing to 86 s.", "BoltzTraP2, band interpolation and search for valleys (6 atoms, 7 bands, 170 irreducible k-points): 13 s on 4 vCPUs (Intel Xeon).", "Together these used 26 vCPU-minutes."]}}